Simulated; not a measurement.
{"property": "binding of a point defect to a dislocation", "host": "Si", "host_structure": "diamond-cubic", "dislocation": "Lomer edge dislocation", "burgers_vector": "1/2⟨110⟩, 3.85 Å long", "line": "⟨110⟩", "glide_plane": "{001}", "form": "5/7 ring (rings as seen along the line)", "defect": "Ti in place of Si", "series": ["Substitutes for Si, and its vacancy, at the Lomer edge dislocation in Si, by defect", "Ti in place of Si at the dislocations of Si, by dislocation", "Substitutional Ti at the Lomer edge dislocation in diamond-cubic elements, by host"], "definition": "The defect's energy in the perfect crystal less that at its best place found at the core, each over the same cell without it, so that a positive value means attraction. The defect is defined by the atoms added and removed, and may take any shape. The main value has the Fermi level at the middle of each method's own gap, and on each side the charge that HSE06 makes stable there, among those found. The cores' own bands keep their filling.", "cell": "A periodic cell of 560 atoms, 15.4 Å long along the line, has two straight dislocations of opposite sign. Each lies 19 Å from the nearest other, and the cell was strained to cancel its mean stress, except along the line. One dislocation takes the defect.", "method": "Plane-wave PAW DFT in our DFT code, at 0 K, with no vibrations or spin–orbit coupling. Every run has a cutoff of 330 eV (the middle of its fade, and below the program's default for many elements) and Gaussian smearing of 0.01 eV. r²SCAN relaxed the structures, at its own lattice. The values in HSE06 and a dielectric-dependent r²SCAN hybrid (8.5% exact exchange, which is 1/ε∞ in r²SCAN) are single points on those. Each supercell's energy follows our DFT code's search for lower electronic states, magnetic ones included. The reference is a perfect supercell of 576 atoms with the same length along the line. Forces are under 0.02 eV/Å, at the k-point (¼, ¼, ¼). Charged cells have Kumagai and Oba's correction, with r²SCAN's static permittivity (a mean of 11.7), and the two cells are aligned by the potential at the atoms farthest from the cores. A charge counts only where our own test finds its carriers bound to the defect, and not spread through the cell or along a core. A carrier that only a hybrid's own relaxation would trap is missed.", "search": "At the core the learned potential PET-MAD made 65 relaxations, from unlike sites and from random leaps. At each charge of the main search another learned potential relaxed 45 starts. DFT relaxed 19 structures: the lowest of those and some sites picked for their strain or bonding, and at other charges its own lowest and some with a bond opened. The perfect crystal was searched likewise, with 11 in DFT.", "known_errors": "This kind of calculation missed its small check against measurements. In Si, r²SCAN binds neutral O 44% and neutral B 90% more strongly than measured, and neutral Au 53% more weakly, though measurements average over sites. A weaker check of sites, mostly against images of nitride alloys, passed with 9 of 10: in eight cases in GaN, AlN and diamond (four from one experiment) r²SCAN puts the solute on the observed side of the core, as its size alone would, and in GaN it picks the dislocation that gathers more Al, but not the one that gathers more Mg. Binding energies in other hosts, and the charge levels, are unchecked. In 15 repeats, a cell with 1.8 times the atoms changed r²SCAN's binding by 0.025 eV (3%) on average, and by up to 0.08 eV (20%) for a charged dopant in GaAs. In 5, a longer line changed it by 0.016 eV (1%) on average. In 29 random cases, two searches from different seeds, one twice as wide and neither with exchanges of atoms, gave main values within 0.05 eV in 25. For a vacancy and an interstitial in SiC they differed by 0.6 and 0.7 eV (19 and 66%). In 6 cases the energy at some charge differed by over 0.1 eV, so the other charges and the levels are less sure. On 67 bindings in 14 semiconductors, r²SCAN in VASP differed by 0.024 eV (2%) on average, and at most by 0.18 eV (43%), for Cu in InP. That leaves out five in which VASP ended in another spin state, and those in which it gave no value. In 58 tests of r²SCAN, PBEsol and RPBE on small cells, these settings gave forces within 0.5% of those at 600 eV with the default cores.", "doubts": ["Some of these results are doubtful; see the notes after them."], "charge": {"at_the_core": -1, "in_the_perfect_crystal": 0}, "binding_energy_eV": {"r²SCAN": 1.17, "HSE06": 1.31, "dielectric-dependent r²SCAN hybrid": 1.26}, "by_charge": {"+2": {"r²SCAN at the core": "10 Si at 2.46–3.04 Å, 0.0 μB, but not stable while the clean core is neutral, so the core itself may hold these carriers", "r²SCAN in the perfect crystal": "9 Si at 2.50–3.06 Å, 0.0 μB, and metastable, as freeing carriers to a band gains 0.60 eV"}, "+1": {"r²SCAN at the core": "10 Si at 2.46–2.99 Å, 1.0 μB, but not stable while the clean core is neutral, so the core itself may hold these carriers", "r²SCAN in the perfect crystal": "9 Si at 2.50–2.96 Å, 1.0 μB, and metastable, as freeing carriers to a band gains 0.52 eV"}, "0": {"r²SCAN at the core": "7 Si at 2.49–3.07 Å, 0.0 μB", "r²SCAN in the perfect crystal": "4 Si at 2.50 Å, 0.0 μB"}, "−1": {"r²SCAN at the core": "4 Si at 2.57–2.66 Å, 1.0 μB", "r²SCAN in the perfect crystal": "4 Si at 2.49 Å, 1.0 μB", "binding_eV": {"r²SCAN": 1.57, "HSE06": 1.69}}, "−2": {"r²SCAN at the core": "leaves electrons in a band", "r²SCAN in the perfect crystal": "leaves electrons in a band"}}, "charge_levels": {"about": "Transitions between the charges that count, in eV above the perfect crystal's valence edge, so with no shallow, hydrogen-like ones. HSE06 has only the charges that r²SCAN makes stable in or near its gap, at the core or in the crystal. The core's are given only within the window in which the clean core stays neutral, as judged by the clean array's bands and by opening a bond to trap two carriers.", "r²SCAN": {"crystal's_gap": 0.77, "in_the_perfect_crystal": "none found", "window": [0.21, 0.54], "at_the_core": "none found"}, "HSE06": {"crystal's_gap": 1.15, "in_the_perfect_crystal": {"0/−1": 0.96}, "window": [0.23, 0.93], "binding_eV_with_the_Fermi_level_at_the_window's_ends": [1.67]}}, "by_place": {"about": "r²SCAN's binding at each unlike place that it relaxed, with the charge 0 there and in the perfect crystal. It leaves out 1 where the defect didn't hold that charge or the other dislocation changed, which may be lower. ", "columns": ["x from the core's middle (Å)", "y", "the clean site's volume (% over the crystal's)", "nearest atoms", "binding (eV)"], "rows": [[-4.2, 1.3, 1.9, "7 Si at 2.49–3.07 Å"], [-5.8, 1.6, -0.7, "6 Si at 2.49–2.99 Å", 1.21], [0.0, -3.0, 20.7, "4 Si at 2.56–2.67 Å", 1.02], [-2.4, 1.8, -7.1, "5 Si at 2.42–2.74 Å"], [-9.1, -7.1, -0.1, "4 Si at 2.45–2.64 Å", 0.22, "between the dislocations"]]}, "structures_in_r²SCAN": {"about": "Of the main states. Atoms are given in Å from the guest, with z along the line, and at the core y normal to {001}. The crystal's nearest neighbours are 2.36 Å apart. A Löwdin charge depends on its basis, and suits only a comparison of the two places.", "clean_core": {"period_ang": 3.85, "in_7.70_ang_of_line": {"rings_of_3_4_5_or_7_atoms": {"5": 4, "7": 4}, "atoms_without_their_four_usual_neighbours": {}}, "shortest_and_longest_bonds_ang": {"Si–Si": [2.27, 2.56]}, "least_and_greatest_bond_angle_deg": [96, 129]}, "at_the_core": {"ang_from_the_core's_middle": 2.9, "side": "away from the extra half-plane (stretched)", "clean_site's_Voronoi_volume_percent_over_the_crystal's": 20.7, "clean_site's_neighbours": {"Si": 4}, "electron's_potential_energy_at_the_clean_site_over_the_far_atoms'_eV": -0.7, "nearest_atoms": "4 Si at 2.57–2.66 Å", "ang_off_its_site": 0.16, "host_atoms_that_moved_over_0.3_bonds": 0, "Lowdin_charge_e": 0.89, "moment_added_to_the_cell_muB": 1.0, "guest's_Hirshfeld_moment_muB": 0.89, "charge_correction_eV": 0.06, "atoms": ["Ti 0.00 0.00 0.00", "Si 0.00 -1.72 1.91", "Si 0.00 -1.72 -1.91", "Si -2.41 1.13 0.00", "Si 2.41 1.13 0.00", "Si 0.00 -0.16 -3.79", "Si 0.00 -0.16 3.79", "Si 2.74 2.44 -1.92", "Si -2.74 2.44 -1.92", "Si 2.74 2.45 1.92", "Si -2.74 2.44 1.92", "Si 1.97 -3.12 -1.94", "Si -1.98 -3.12 -1.94", "Si -1.98 -3.12 1.94", "Si 1.97 -3.12 1.94", "Si 4.22 -0.38 0.00", "Si -4.22 -0.38 0.00"]}, "in_the_perfect_crystal": {"nearest_atoms": "4 Si at 2.50 Å", "ang_off_its_site": 0.01, "host_atoms_that_moved_over_0.3_bonds": 0, "Lowdin_charge_e": 0.92, "moment_added_to_the_cell_muB": 0.0, "relaxation_volume_from_the_cell's_pressure_ang3": 9.2, "atoms": ["Ti 0.00 0.00 0.00", "Si 1.19 -0.84 -2.04", "Si 1.19 -0.84 2.04", "Si 0.00 2.50 0.00", "Si -2.36 -0.84 0.00", "Si 0.00 0.00 3.88", "Si 0.00 0.00 -3.88", "Si -1.12 3.17 -1.95", "Si -1.12 3.17 1.95", "Si -3.36 0.00 -1.95", "Si -3.36 0.00 1.95", "Si 2.25 3.17 0.00", "Si -2.24 -3.18 0.00", "Si 3.37 0.00 1.94", "Si 3.37 0.00 -1.94", "Si 1.13 -3.18 1.94", "Si 1.13 -3.18 -1.94"]}}, "notes_on_the_results": {"doubts": ["So whatever happens over about 5 Å from a core may owe more to the cell than to a lone dislocation."]}, "run_times": ["r²SCAN relaxation of the host alone in the dipole's cell, with a search for lower electronic states, in our DFT code (560 atoms): 302 s on 32 vCPUs (AMD EPYC).", "a search of a defect's sites and shapes, with the learned potential PET-MAD, 2 runs (560 to 576 atoms): 226 to 274 s each on 16 vCPUs (AMD EPYC).", "r²SCAN relaxation of the defect in the dipole's cell, with a search for lower electronic states, in our DFT code, 6 runs (560 atoms): 771 to 2,855 s each on 32 vCPUs (AMD EPYC, Intel Xeon).", "r²SCAN relaxation of the defect in the dipole's cell, with a search for lower electronic states, in our DFT code, 13 runs (560 atoms): 47 to 120 s each on one H100.", "relaxations with a learned potential, and not DFT, 10 runs (560 to 576 atoms): 5 to 11 s each on one shared H100.", "r²SCAN relaxation of the host after the guest has left, in the dipole's cell, with a search for lower electronic states, in our DFT code, 5 runs (560 atoms): 29 to 34 s each on one H100.", "HSE06 single point of the defect in the dipole's cell, with a search for lower electronic states, in our DFT code, 3 runs (560 atoms): 69 to 147 s each on one H100.", "HSE06 single point of the host alone in the dipole's cell, with a search for lower electronic states, in our DFT code (560 atoms): 49 s on one H100.", "r²SCAN relaxation of carriers that the clean core traps, in the dipole's cell, with a search for lower electronic states, in our DFT code, 2 runs (560 atoms): 529 to 591 s each on 32 vCPUs (AMD EPYC).", "dielectric-dependent r²SCAN hybrid single point of the defect in the dipole's cell, with a search for lower electronic states, in our DFT code (560 atoms): 135 s on one H100.", "dielectric-dependent r²SCAN hybrid single point of the host alone in the dipole's cell, with a search for lower electronic states, in our DFT code (560 atoms): 56 s on one H200.", "r²SCAN relaxation of the host alone in the perfect supercell, with a search for lower electronic states, in our DFT code (576 atoms): 321 s on 32 vCPUs (AMD EPYC).", "r²SCAN relaxation of the defect in the perfect supercell, with a search for lower electronic states, in our DFT code, 2 runs (576 atoms): 3,418 to 4,016 s each on 32 vCPUs (Intel Xeon).", "r²SCAN relaxation of the defect in the perfect supercell, with a search for lower electronic states, in our DFT code, 9 runs (576 atoms): 45 to 89 s each on one H100.", "HSE06 single point of the defect in the perfect supercell, with a search for lower electronic states, in our DFT code, 3 runs (576 atoms): 77 to 224 s each on one H100.", "HSE06 single point of the host alone in the perfect supercell, with a search for lower electronic states, in our DFT code (576 atoms): 47 s on one H100.", "dielectric-dependent r²SCAN hybrid single point of the defect in the perfect supercell, with a search for lower electronic states, in our DFT code (576 atoms): 85 s on one H100.", "dielectric-dependent r²SCAN hybrid single point of the host alone in the perfect supercell, with a search for lower electronic states, in our DFT code (576 atoms): 56 s on one H200."]}